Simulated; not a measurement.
{"formula": "BaPr2PdO5", "space_group": "P4/mbm", "property": "elastic stiffness", "method": {"name": "r²SCAN, from the stresses under strains of about 1% with the atoms relaxed, at 0 K", "program": "our DFT code", "known_error": "In our tests of r²SCAN on semiconductors and insulators without moments, the bulk modulus was typically 6% from the measured one (167 crystals), and the shear modulus 4%, mostly too high (57)."}, "notes": ["The constants are the independent ones, in Voigt's notation, with x along a and y in the plane of a and b.", "The first three moduli are a polycrystal's, as Hill's means of Reuss's and Voigt's bounds, and they give the sound speeds and the Debye temperature. The hydrostatic bulk modulus is a single crystal's, in the limit of zero pressure. The minimum conductivity is Cahill's estimate of what vibrations alone would carry in the same solid fully disordered, at high temperature, and isn't the crystal's.", "An elastically stable crystal can still have unstable vibrations.", "With 4f held in the core, any softening from those electrons' order or their response to a strain is left out. In our tests on 19 such crystals of trivalent lanthanides, eight of them elements, the bulk modulus was typically 4% from the measured one.", "The remaining notes are on the crystal's structure and ground state.", "Pr is calculated as trivalent, with its 4f electrons held in the core, so their moment and levels are left out. Its PAW file is pslibrary's, regenerated with an added f projector that was set by agreement with VASP.", "Pr's filled 4f level can really lie above the anions' bands, and narrow the gap greatly.", "The gap in r²SCAN is usually too narrow, unless a real 4f level lies inside it."], "values": {"bulk_modulus_GPa": 131, "shear_modulus_GPa": 57.7, "young_modulus_GPa": 151, "poisson_ratio": 0.31, "elastically_stable": true, "elastic_constants_GPa": {"C11": 200, "C12": 102, "C13": 82.1, "C33": 246, "C44": 47.6, "C66": 74.5}, "density_g_per_cm3": 7.28, "hydrostatic_bulk_modulus_GPa": 131, "bulk_modulus_bounds_GPa": [131, 131], "shear_modulus_bounds_GPa": [56.3, 59.2], "universal_anisotropy_index": 0.27, "bulk_over_shear_modulus": 2.26, "young_moduli_along_x_y_z_GPa": [140, 140, 201], "linear_compressibilities_along_x_y_z_per_TPa": [2.7, 2.7, 2.27], "longitudinal_sound_speed_km_per_s": 5.34, "transverse_sound_speed_km_per_s": 2.82, "mean_sound_speed_km_per_s": 3.15, "debye_temperature_K": 377, "minimum_lattice_thermal_conductivity_W_per_m_K": 0.99}, "structure": {"cell": {"a": 6.822, "c": 5.936}, "sites": [["Ba", "2a", 0, 0, 0], ["Pr", "4h", 0.1724, 0.6724, 0.5], ["Pd", "2d", 0, 0.5, 0], ["O", "2b", 0, 0, 0.5], ["O", "8k", 0.3596, 0.8596, 0.2481]], "relaxed_in": "r²SCAN", "starting_structure": "a measured one from the Crystallography Open Database"}, "ground_state": {"method": "r²SCAN", "program": "our DFT code", "energy_above_hull_meV_per_atom": 0, "magnetic_order_without_4f_moments": "none"}, "run_times": {"this_property": ["Our DFT code, r²SCAN relaxation in a fixed cell for the elastic constants, 3 runs (18 atoms, 72 k-points, 4 steps): 36 to 48 s each on 4 vCPUs (Intel Xeon 6975P-C), summing to 2.2 min.", "Our DFT code, r²SCAN relaxation in a fixed cell for the elastic constants, 2 runs (18 atoms, 72 k-points, 3 steps): 8 to 13 s each on 16 vCPUs.", "Together these used 14 vCPU-minutes."]}}